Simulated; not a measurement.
{"formula": "Ga8As7P", "space_group": "F-43m", "property": "lattice thermal conductivity", "of": {"temperature_K": 300}, "method": {"name": "the phonons' Boltzmann equation with three-phonon, four-phonon and isotope scattering, and wave-like tunnelling between branches, on forces from r²SCAN", "program": "The DFT code, phono3py 4.13 and FourPhonon 1.3, with our own scripts for the force constants", "known_error": "In our test of r²SCAN near 300 K on 44 crystals that are bonded in three dimensions, it lay typically 13% above single crystals' measured values and 50% above polycrystals', and one in ten was off by a factor of 2."}, "notes": ["The conductivity is the ordered model's. Scattering by disorder is left out, so the disordered alloy's may be several times lower, above all where it mixes unlike masses.", "The conductivity is a mean over directions, for the perfect lattice as it is at 0 K, whether or not that survives to this temperature.", "The force constants were fitted to the forces in 54 randomly displaced supercells, with Born charges found by perturbation theory with r²SCAN.", "The strongest bonds set the cubic forces' share, which says little of a loosely held atom.", "The carriers' medians are weighted by the heat that each mode carries, and that of the free path needn't be the product of the other two. These medians follow whichever modes still carry the heat, so more scattering can raise them.", "Branches are counted from the lowest at each wavevector.", "The phonons' mesh has 343 wavevectors, and a listed mode's share of the heat is that of all its equivalent wavevectors together. The modes nearest Γ also stand for the longer waves that the mesh misses, so their shares, and those of the lowest frequencies, depend on the mesh.", "Tunnelling between branches is in the conductivity, and is left out of the shares of the heat and of the medians. Tunnelling isn't calculated again for any figure in grains, with one isotope or without four-phonon scattering.", "The grains' walls are taken to scatter every phonon.", "This cell is nearly made up of copies of a smaller one, whose branches it folds together, so tunnelling's share isn't settled. In our test, on structures that a learned potential relaxed and with its forces, practically pure MgO, Si and AlN in cells of 16 to 64 atoms got 11 to 25% less conductivity than in their own cells, and up to 22% of it counted as tunnelling, against under 1%.", "Wavevectors q are in the reciprocal axes of the conventional cell.", "The remaining notes are on the crystal's structure and ground state.", "The gap in r²SCAN is typically 20 to 30% too narrow, by our tests."], "values": {"conductivity_W_per_m_K": 35, "isotopically_pure_conductivity_W_per_m_K": 35, "conductivity_in_100_nm_grains_W_per_m_K": 12, "lattice_thermal_diffusivity_mm2_per_s": 20, "isochoric_heat_capacity_MJ_per_m3_K": 1.71, "heat_carriers": {"median_free_path_nm": 320, "median_speed_km_per_s": 2.6, "median_lifetime_ps": 110, "percent_of_heat_capacity_that_carries_half_the_heat": 1.1}, "frequency_below_which_heat_is_carried_cm-1": {"50%": 50, "90%": 108}, "percent_of_heat_by_frequency_cm-1": {"0 to 40": 20, "40 to 60": 39, "60 to 80": 18, "80 to 100": 9, "100 to 120": 6, "120 to 140": 2, "140 to 160": 1, "over 160": 5}, "percent_of_heat_by_branch": {"1": 27, "2": 19, "3": 21, "4": 6, "5": 1, "6": 1, "7 to 48": 24}, "modes_that_carry_the_most_heat": [{"branch": 3, "at": "q = (2/7, 0, 0)", "equivalent_wavevectors": 6, "frequency_cm-1": 40, "speed_km_per_s": 4.7, "lifetime_ps": 400, "percent_of_heat": 9.1}, {"branch": 3, "at": "q = (1/7, 1/7, 1/7)", "equivalent_wavevectors": 8, "frequency_cm-1": 40, "speed_km_per_s": 5.4, "lifetime_ps": 150, "percent_of_heat": 6.4}, {"branch": 2, "at": "q = (1/7, 1/7, 1/7)", "equivalent_wavevectors": 8, "frequency_cm-1": 20, "speed_km_per_s": 2.6, "lifetime_ps": 490, "percent_of_heat": 4.8}, {"branch": 1, "at": "q = (1/7, 1/7, 1/7)", "equivalent_wavevectors": 8, "frequency_cm-1": 20, "speed_km_per_s": 2.6, "lifetime_ps": 490, "percent_of_heat": 4.8}, {"branch": 1, "at": "q = (3/7, 1/7, 1/7)", "equivalent_wavevectors": 24, "frequency_cm-1": 41, "speed_km_per_s": 3.0, "lifetime_ps": 170, "percent_of_heat": 4.5}, {"branch": 1, "at": "q = (2/7, 2/7, 0)", "equivalent_wavevectors": 12, "frequency_cm-1": 30, "speed_km_per_s": 2.4, "lifetime_ps": 430, "percent_of_heat": 4.1}, {"branch": 4, "at": "q = (3/7, 1/7, 1/7)", "equivalent_wavevectors": 24, "frequency_cm-1": 70, "speed_km_per_s": 4.5, "lifetime_ps": 55, "percent_of_heat": 3.4}, {"branch": 1, "at": "q = (3/7, 3/7, 1/7)", "equivalent_wavevectors": 24, "frequency_cm-1": 44, "speed_km_per_s": 2.0, "lifetime_ps": 290, "percent_of_heat": 3.1}], "heat_capacity_weighted_anharmonic_linewidth_percent_of_frequency": 0.53, "cubic_forces_at_classical_thermal_displacements_percent_of_harmonic": 16, "four_phonon_percent_of_heat_carrying_phonons_scattering": 9, "tunnelling_percent_of_conductivity": null}, "structure": {"cell": {"a": 11.278}, "sites": [["Ga", "16e", 0.1251, 0.1251, 0.1251], ["Ga", "16e", 0.6227, 0.6227, 0.6227], ["As", "4a", 0, 0, 0], ["As", "24g", -0.0001, 0.25, 0.25], ["P", "4b", 0.5, 0.5, 0.5]], "relaxed_in": "r²SCAN", "starting_structure": "an ordered model of a disordered alloy, made by putting other elements into a structure from the Materials Project or the Crystallography Open Database and relaxing it with the learned potential PET-OMat"}, "ground_state": {"method": "r²SCAN", "program": "dft", "energy_above_hull_meV_per_atom": 3, "magnetic_order": "none"}, "notes_on_the_results": {"notes": ["The conductivity would be 10% higher without four-phonon scattering, and 1% lower in the relaxation-time approximation.", "Our own correction for the longest sound waves, which phono3py's mesh samples poorly, gives 14% of the conductivity.", "A separate calculation of its harmonic spectrum, by frozen waves, found no imaginary mode at its own wavevectors."]}, "run_times": {"this_property": ["Drawing of randomly displaced supercells: 1 s on 4 vCPUs (AMD EPYC).", "r²SCAN single point, 6 runs (48 atoms, 4 k-points): 25 to 32 s each on 4 vCPUs (AMD EPYC), summing to 2.9 min.", "r²SCAN single point, 52 runs: from 12 s (64 atoms, 4 k-points) to 68 s (80 atoms, 12 k-points) on 16 vCPUs (AMD EPYC), summing to 21 min.", "r²SCAN DFPT permittivity and Born charges with their ground state (16 atoms, 4×4×4 k-mesh, 7×7×7 k-mesh for the density and further k-points of its own for the field's response): 45 s on 16 vCPUs (AMD EPYC).", "phono3py and FourPhonon, phonon Boltzmann transport with three-phonon scattering and randomly sampled four-phonon processes, after a fit of force constants to given forces (16 atoms, 343 three-phonon q-points): 60 s on 16 vCPUs (AMD EPYC).", "Together these used 6.3 vCPU-hours."]}}